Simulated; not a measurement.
{"formula": "RbPbNbSe4", "space_group": "P2_1/m", "property": "orbital make-up of the electronic states", "method": {"name": "r²SCAN+rVV10, with Löwdin's projections of the states", "program": "our DFT code", "known_error": "In our tests on 61 crystals, our DFT code and VASP agreed within 0.05 eV on a centre and 1 point on a share nine times in ten, but another choice of orbitals often changes a share by 10 to 60% of itself, and typically moves a centre by 0.1 eV, or by 0.3 for an early metal's d and 0.7 for a metal's p."}, "notes": ["Our DFT code projects the states on free atoms' orbitals, made orthogonal by Löwdin's method, and our own script averages over energy, so counts and shares are approximate.", "A shell's centre is the mean energy of the middle 80% of its filled states, over all its element's atoms, and its marks are the means around their 10% and 90% points. Its count includes its share of the bonds, so a formally empty shell has one too.", "Energies are from the valence-band top, and states are counted down to −17 eV. A shell may have gaps between its marks, so its centre is a mean and needn't be a level. Weight in a distant band can pull a mark far out, and the centre too.", "The shares of the highest filled and the lowest empty state are means over any states that are degenerate with them. Those within 0.3 eV can differ, since a flatter band nearby can outweigh that state.", "The rest of the states lies in shells that aren't named, such as most elements' outer s, or in no orbital, as between the atoms. Most metals' empty p shells aren't projected on, so their neighbours' counts and shares take in part of that weight.", "These states are calculated without spin–orbit coupling, which would split Pb 6p, Rb 4p and Se 4p.", "The remaining notes are on the crystal's structure and ground state.", "With spin–orbit coupling a gap in r²SCAN+rVV10 is usually too narrow, so it needn't be nearer the real one than the gap without."], "caution": "The crystal's structure or ground state is in some doubt; see the notes after the results.", "values": {"filled_shells": {"Rb 4p": {"electrons_per_atom": 6.0, "centre_eV": -10.28, "lower_mark_eV": -10.3, "upper_mark_eV": -10.2}, "Pb 6s": {"electrons_per_atom": 2.0, "centre_eV": -6.87, "lower_mark_eV": -8.4, "upper_mark_eV": -1.3}, "Pb 6p": {"electrons_per_atom": 1.5, "centre_eV": null, "lower_mark_eV": null, "upper_mark_eV": -1.2}, "Nb 4d": {"electrons_per_atom": 3.9, "centre_eV": null, "lower_mark_eV": null, "upper_mark_eV": -1.2}, "Se 4p": {"electrons_per_atom": 4.6, "centre_eV": -1.66, "lower_mark_eV": -3.0, "upper_mark_eV": -0.4}}, "shares_within_0.3_eV_of_the_valence_band_top_percent": {"Se 4p": 90, "Pb 6s": 4, "Nb 4d": 3, "Pb 6p": 1, "the rest": 2}, "shares_within_0.3_eV_of_the_conduction_band_bottom_percent": {"Nb 4d": 59, "Se 4p": 20, "Pb 6p": 16, "the rest": 5}, "shares_of_the_highest_filled_state_percent": {"Se 4p": 85, "Pb 6s": 10, "Nb 4d": 2, "Pb 6p": 1, "the rest": 2}, "shares_of_the_lowest_empty_state_percent": {"Nb 4d": 60, "Pb 6p": 26, "Se 4p": 10, "the rest": 4}}, "structure": {"cell": {"a": 7.12, "b": 7.227, "c": 9.163, "beta": 107.52}, "sites": [["Rb", "2e", 0.2358, 0.25, 0.4339], ["Pb", "2e", 0.2528, 0.25, 0.9386], ["Nb", "2e", 0.7071, 0.25, 0.8154], ["Se", "2e", 0.907, 0.25, 0.6454], ["Se", "2e", 0.9131, 0.25, 0.075], ["Se", "4f", 0.4868, 0.5093, 0.7748]], "relaxed_in": "r²SCAN+rVV10", "starting_structure": "a calculated one from the Alexandria database"}, "ground_state": {"method": "r²SCAN+rVV10", "program": "our DFT code", "energy_above_hull_meV_per_atom": 41, "magnetic_order": "none"}, "notes_on_the_results": {"notes": ["Part of Pb 6p lies far down, among the s bands, which pull its lower mark down to −11.1 eV, and can pull its centre too, which comes out at −3.24 eV, so neither is given as a value.", "Part of Nb 4d lies far down, among the s bands, which pull its lower mark down to −7.3 eV, and can pull its centre too, which comes out at −2.30 eV, so neither is given as a value.", "The highest energy at which Rb 4p holds most of the states is −10.18 eV, and the next band begins 2.50 eV above that.", "The remaining notes are on the crystal's structure and ground state.", "Spin–orbit coupling narrows the gap in r²SCAN+rVV10 little, if at all. In our tests on such compounds of Pb, Bi or Po, that gap was typically 20 to 30% narrower than HSE06's, which may itself be too wide."]}, "run_times": {"this_property": ["Our DFT code, r²SCAN+rVV10 single point with density of states (14 atoms, 48 k-points, 448-point k-mesh for the density of states): 99 s on 16 vCPUs (Intel Xeon)."]}}